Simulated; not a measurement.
{"formula": "RbYPuCl6", "space_group": "P-31c", "property": "magnetic ordering temperature, exchange couplings and magnons", "method": {"name": "r²SCAN+U (U = 1 eV on Pu) fit to collinear orders' energies, with a classical Monte Carlo", "program": "The DFT code and UppASD 6.0.2", "known_error": "Our tests had too few crystals with such spins to give its error."}, "notes": ["These values belong to the calculated collinear order, which may well not be the real one, and another order would have others.", "The couplings are from the energies of collinear orders, with the relaxed crystal held. 9 runs were made, in cells of up to 36 atoms. The k-meshes have 8 to 32 points.", "The Curie–Weiss temperature is much rougher than an ordering temperature, and can have the wrong sign where couplings compete.", "With the same couplings, quantum spins S would have mean-field and Curie–Weiss temperatures (S + 1)/S times as large as these classical ones.", "With a U the couplings and magnons may still be too strong. Classical spins order too low, which can hide that in the temperature.", "The remaining notes are on the crystal's structure and ground state.", "With spin–orbit coupling a gap in r²SCAN+U is usually too narrow, so it needn't be nearer the real one than the gap without.", "r²SCAN+U can choose the wrong magnetic order, or give one to a crystal that really has none."], "caution": "Some of these results are doubtful; see the notes after them.", "values": {"curie_temperature_K": null}, "structure": {"cell": {"a": 7.27, "c": 13.801}, "sites": [["Rb", "2b", 0, 0, 0], ["Y", "2c", "1/3", "2/3", 0.25], ["Pu", "2d", "2/3", "1/3", 0.25], ["Cl", "12i", 0.0228, 0.3806, 0.1398]], "relaxed_in": "r²SCAN+U (U = 1 eV on Pu)", "starting_structure": "a calculated one from the Alexandria database"}, "ground_state": {"method": "r²SCAN+U", "program": "dft", "energy_above_hull_meV_per_atom": 17, "magnetic_order": "ferromagnetic", "kind_of_order_is_decided_in_this_method": false}, "notes_on_the_results": {"notes": ["Because of the f moments of Pu, none of the figures below is given as a value.", "They are fitted to E = −Σ J e·e over pairs of unit vectors, so a positive J favours parallel spins. There are 2 couplings, out to 8.1 Å, which take in those of longer bonds. The fit misses the energies by 0.00 meV per spin, where those energies span 0.41 meV per spin. The spins are Pu 6.0 μB, by the orders' net moments. Spin–orbit coupling is left out, and the functional describes the f moments of Pu badly, so what follows may be far from the truth.", "The chief couplings in meV, each with the first atom's number of such neighbours: Pu–Pu +0.09 (6 at 7.27 Å), +0.01 (6 at 8.08 Å).", "All of one atom's couplings add up to: Pu +0.61 meV.", "In the model this order is stable against every small turn, so no spiral, canting or other order lies lower.", "In a classical Monte Carlo (UppASD) it orders at 1.7 K, against 2.4 K in mean field. The Curie–Weiss temperature is +2.4 K for these classical spins.", "Magnons, by UppASD's linear spin-wave theory without anisotropy: their band is 0.29 meV wide, and the stiffness D of ħω = Dq² is 1.5 meV Å², the geometric mean of three principal values that run from 0.56 to 2.5. That is an exchange stiffness A of 0.01 pJ/m.", "The remaining notes are on the crystal's structure and ground state.", "The lowest calculated mixture of competing phases rests on the fitted energy of Pu, with which that metal's compounds can be off by 1 eV for each of its atoms. Alloys and other metal-rich compounds of Pu are left out in r²SCAN+U, and one of them might lower the mixture.", "The ground state's moments on plutonium are the spins alone, without the orbital moments that spin–orbit coupling brings. The real moments on plutonium, and their order, may be quite different, or they may vanish.", "The magnetic order is undecided, since the lowest states are too close to rank with confidence. The spins lie 7.3 Å or more apart and hardly couple, so they would be paramagnetic at all but the lowest temperatures."]}, "run_times": {"this_property": ["r²SCAN+U single point, 2 runs (18 atoms, 32 k-points, spin-polarised): 1.8 to 2.0 min each on 4 vCPUs (Intel Xeon).", "r²SCAN+U single point, 7 runs (36 atoms, spin-polarised): from 42 s (16 k-points) to 2.1 min (12 k-points) on 16 vCPUs (Intel Xeon), summing to 9.4 min.", "UppASD, classical Heisenberg Monte Carlo temperature scan with the model's ground state and spin waves (2 spins and 12 couplings per cell, supercells of some thousands of spins): 21 s on 16 vCPUs (AMD EPYC).", "Together these used 2.8 vCPU-hours."]}}